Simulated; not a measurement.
{"formula": "SrCuZn2F8", "space_group": "Cmmm", "property": "orbital make-up of the electronic states", "method": {"name": "r²SCAN+U (U = 3 eV on Cu), with Löwdin's projections of the states", "program": "our DFT code", "known_error": "In our tests on eleven compounds of Cr to Ni, VASP's U, which acts on other orbitals than our DFT code's, gave the d states 1 to 9 points more of the valence edge, in one made the lowest empty state another band's, and moved the d states' centre up by up to 0.4 eV and the anion's p down by up to 0.6 in the five where those were compared, while another choice of orbitals often changes a share by 10 to 60% of itself."}, "notes": ["Our DFT code projects the states on free atoms' orbitals, made orthogonal by Löwdin's method, and our own script averages over energy, so counts and shares are approximate.", "A shell's centre is the mean energy of the middle 80% of its filled states, over all its element's atoms, and its marks are the means around their 10% and 90% points. Its count includes its share of the bonds, so a formally empty shell has one too.", "What a shell has below the lowest energy that is counted, as in the 2s bands of N, O and F, is left out, so its count can be short.", "In our tests against measurement (in arXiv:1505.05245 and arXiv:2007.11150), r²SCAN put the d states of Zn and Cd 1.6 to 3.2 eV too high.", "Energies are from the valence-band top, and states are counted down to −12 eV, or −17 for Zn 3d. A shell may have gaps between its marks, so its centre is a mean and needn't be a level. Weight in a distant band can pull a mark far out, and the centre too.", "The U lowers the filled states of the shell that it acts on and raises the empty ones, so these figures depend on its size.", "The shares of the highest filled and the lowest empty state are means over any states that are degenerate with them. Those within 0.3 eV can differ, since a flatter band nearby can outweigh that state.", "The rest of the states lies in shells that aren't named, such as most elements' outer s, or in no orbital, as between the atoms. Most metals' empty p shells aren't projected on, so their neighbours' counts and shares take in part of that weight.", "The empty d shell of Sr is projected on for the shares, and not for the counts.", "The d shell of Sr is wide enough to take in part of the neighbours' states, so its weight in the filled states can be too high.", "The remaining notes are on the crystal's structure and ground state.", "In our tests on five chlorides and bromides, the gap in r²SCAN with a U was up to 1.5 eV too narrow. We have tested no fluoride, whose gap may be several eV too narrow.", "r²SCAN+U can choose the wrong magnetic order, or give one to a crystal that really has none."], "caution": "The crystal's structure or ground state is in some doubt; see the notes after the results.", "structure": {"cell": {"a": 6.786, "b": 7.208, "c": 6.541}, "sites": [["Sr", "2a", 0, 0, 0], ["Cu", "2d", 0, 0, 0.5], ["Zn", "4l", 0, 0.5, 0.2673], ["F", "4i", 0, 0.332, 0], ["F", "4j", 0, 0.3125, 0.5], ["F", "8o", 0.2033, 0, 0.2907]], "relaxed_in": "r²SCAN+U (U = 3 eV on Cu)", "starting_structure": "a calculated one from the Alexandria database"}, "values": {"filled_shells": {"Cu 3d": {"electrons_per_atom": 9.1, "centre_eV": -3.08, "lower_mark_eV": -5.5, "upper_mark_eV": -1.1}, "Zn 3d": {"electrons_per_atom": 10.0, "centre_eV": -3.56, "lower_mark_eV": -4.9, "upper_mark_eV": -1.5}, "F 2p": {"electrons_per_atom": 5.8, "centre_eV": -3.03, "lower_mark_eV": -5.1, "upper_mark_eV": -1.3}}, "shares_within_0.3_eV_of_the_valence_band_top_percent": {"F 2p": 46, "Cu 3d": 44, "Zn 3d": 8, "the rest": 2}, "shares_within_0.3_eV_of_the_conduction_band_bottom_percent": {"Cu 3d": 80, "F 2p": 16, "the rest": 3}, "shares_of_the_highest_filled_state_percent": {"F 2p": 50, "Cu 3d": 41, "Zn 3d": 9, "the rest": 1}, "shares_of_the_lowest_empty_state_percent": {"Cu 3d": 78, "F 2p": 16, "Zn 3d": 1, "the rest": 5}, "other_spins_edge_below_the_valence_band_top_eV": 0.4, "other_spins_edge_above_the_conduction_band_bottom_eV": 1.69, "top_and_bottom_have_opposite_spins": false}, "ground_state": {"method": "r²SCAN+U", "program": "our DFT code", "energy_above_hull_meV_per_atom": 87, "magnetic_order": "ferromagnetic", "kind_of_order_is_decided_in_this_method": false}, "notes_on_the_results": {"notes": ["The remaining notes are on the crystal's structure and ground state.", "The magnetic order is undecided, since the lowest states are too close to rank with confidence.", "The gap depends on the order: in r²SCAN+U and on the same k-points, another state, with opposed spins and no net moment, has a gap that is 0.12 eV wider.", "The electrons with a U may settle in several states, and this is the lowest that a search found in this cell."]}, "run_times": {"this_property": ["Our DFT code, r²SCAN+U single point with density of states, 2 runs (12 atoms, 100 k-points, 1,089-point k-mesh for the density of states, spin-polarised): 30 to 31 s each on 16 vCPUs (AMD EPYC).", "Of these, the runs added for the analysis of the shells (methods run: r²SCAN+U) used 8.3 vCPU-minutes.", "Of these, the runs added for the analysis of the band edges (methods run: r²SCAN+U) used 8.0 vCPU-minutes.", "A calculation may also rest on runs that weren't added for it."]}}